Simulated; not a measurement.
{"formula": "KHoS2", "space_group": "R-3m", "property": "Bader charges", "method": {"name": "r²SCAN+rVV10, with Bader's analysis of the density", "program": "our DFT code", "known_error": "In our tests on ten compounds of lanthanides with 4f in the core, our DFT code's charge on the lanthanide was 0.03 to 0.08 e higher than VASP's, and no other element's differed by more."}, "notes": ["A Bader charge is not an oxidation state: in a salt it's usually smaller, and in an alloy it also counts how the atoms share the space.", "Our own script averages the atoms' charges, and gives any maximum of the density on a bond between two like atoms of a non-metal or metalloid to those atoms.", "The remaining notes are on the crystal's structure and ground state.", "Ho is calculated as trivalent, with its 4f electrons held in the core, so their moment and levels are left out. Its PAW file is pslibrary's, regenerated with an added f projector that was set by agreement with VASP.", "The gap in r²SCAN+rVV10 is usually too narrow, but the 4f levels that are left out, above all Pr's and Tb's, can really lie inside a wide gap, and make the real one narrower still."], "caution": "The crystal's structure or ground state is in some doubt; see the notes after the results.", "values": {"mean_charges_e": {"K": 0.8, "Ho": 1.97, "S": -1.39}, "mean_basin_volumes_Å3": {"K": 20.5, "Ho": 15.3, "S": 32.3}}, "structure": {"cell": {"a": 3.996, "c": 21.785}, "sites": [["K", "3a", 0, 0, 0], ["Ho", "3b", 0, 0, 0.5], ["S", "6c", 0, 0, 0.2344]], "relaxed_in": "r²SCAN+rVV10", "starting_structure": "a measured one from the Crystallography Open Database"}, "ground_state": {"method": "r²SCAN+rVV10", "program": "our DFT code", "energy_above_hull_meV_per_atom": 0, "magnetic_order_without_4f_moments": "none"}, "notes_on_the_results": {"notes": ["The remaining notes are on the crystal's structure and ground state.", "Learned potentials relaxed some other structures of this formula and put them higher, and DFT didn't calculate them, so one may still be lower."]}, "run_times": {"this_property": ["Our DFT code, r²SCAN+rVV10 single point with Bader charges (4 atoms, 400 k-points): 8 s on 4 vCPUs (AMD EPYC)."]}}